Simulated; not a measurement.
{"formula": "Li2CaSiS4", "space_group": "I-42m", "property": "electric field gradients and quadrupole couplings", "method": {"name": "r²SCAN", "program": "dft", "known_error": "In our tests on 74 crystals, 83 quadrupole couplings of various elements lay typically 10% from the measured ones, and within 25% four times in five, though small ones can be far off."}, "notes": ["The gradients are for atoms at rest. Vzz is the tensor's principal value of largest size. A coupling is the size of eQVzz/h, for the isotope's tabulated quadrupole moment Q (Stone, IAEA, INDC(NDS)-0833, 2021).", "The remaining notes are on the crystal's structure and ground state.", "The gap in r²SCAN is typically 20 to 30% too narrow, by our tests."], "structure": {"cell": {"a": 6.43, "c": 7.482}, "sites": [["Li", "4d", 0, 0.5, 0.25], ["Ca", "2a", 0, 0, 0], ["Si", "2b", 0, 0, 0.5], ["S", "8i", 0.1927, 0.1927, 0.339]], "relaxed_in": "r²SCAN", "starting_structure": "a calculated one, made by putting other elements into a structure from the Materials Project or the Crystallography Open Database and relaxing it with the learned potential PET-OMat"}, "values": {"sites": {"Li": {"Vzz_1e21_V_per_m2": 0.2, "asymmetry": 0.0, "Vzz_axis": "along c", "isotope": "7Li", "quadrupole_coupling_size_MHz": 0.193, "highest_NQR_line_MHz": 0.097}, "Ca": {"Vzz_1e21_V_per_m2": -0.63, "asymmetry": 0.0, "isotope": "43Ca", "quadrupole_coupling_size_MHz": 0.622, "highest_NQR_line_MHz": 0.133}, "Si": {"Vzz_1e21_V_per_m2": 0.41, "asymmetry": 0.0}, "S": {"Vzz_1e21_V_per_m2": 10.3, "asymmetry": 0.34, "isotope": "33S", "quadrupole_coupling_size_MHz": 17.2, "highest_NQR_line_MHz": 8.78}}}, "ground_state": {"method": "r²SCAN", "program": "dft", "energy_above_hull_meV_per_atom": 9, "magnetic_order": "none"}, "run_times": {"this_property": ["r²SCAN single point with electric field gradients (8 atoms, 256 k-points): 8 s on 4 vCPUs (Intel Xeon)."]}}